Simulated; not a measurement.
{"formula": "MnF2", "space_group": "Pbcn", "property": "magnetocrystalline anisotropy and orbital moments", "method": {"name": "r²SCAN with spin–orbit coupling, in the projected form, by second variation, without the spins' canting", "program": "dft", "known_error": "On insulators with first-row d³ or high-spin d⁵ ions in our tests, it missed the measured anisotropy by up to 0.35 meV per magnetic atom. On eight of those in the DFT code, second variation missed by up to 0.13 meV, which was half of that crystal's measured value, and gave the wrong sign for one with a tiny anisotropy. r²SCAN has no unique form for spins that can tilt. On 60 random magnets with small cells, in the DFT code but with older PAW data and coarser k-meshes, the spin–orbit part in its multicollinear form, which we trust less, differed from the projected form's by a median of 21%, and had the other sign for 6."}, "notes": ["Spin–orbit coupling is added to the collinear state by second variation. In r²SCAN the spin moments within atomic spheres are Mn ±4.21 μB. This calculation leaves out the U, so its moments and gap differ from the ground state's. Without spin–orbit coupling, and on a rough k-mesh, the gap is about 3.0 eV.", "The anisotropy is for 0 K, and includes the dipolar energy. We haven't tested the orbital moments against measurements.", "The remaining notes are on the crystal's structure and ground state.", "In our tests on five chlorides and bromides, the gap in r²SCAN with a U was up to 1.5 eV too narrow. We have tested no fluoride, whose gap may be several eV too narrow.", "r²SCAN+U can choose the wrong magnetic order, or give one to a crystal that really has none."], "caution": "Some of these results are doubtful; see the notes after them.", "values": {"anisotropy_constant_MJ_per_m3": 0.16, "anisotropy_energy_meV_per_magnetic_atom": 0.04, "easy_axis": "c", "hard_axis": "a", "direction_is_clear_of_the_known_error": false, "orbital_moments_μB": {"spins along c": {"Mn": 0.002}, "spins along b": {"Mn": 0.002}}}, "structure": {"cell": {"a": 4.956, "b": 5.817, "c": 5.364}, "sites": [["Mn", "4c", 0, 0.1708, 0.25], ["F", "8d", 0.2285, 0.1059, 0.5789]], "relaxed_in": "r²SCAN+U (U = 1.7 eV on Mn)", "starting_structure": "a calculated one from the Materials Project"}, "ground_state": {"method": "r²SCAN+U", "program": "dft", "energy_above_hull_meV_per_atom": 0, "magnetic_order": "antiferromagnetic"}, "notes_on_the_results": {"notes": ["In the calculated order, spins are parallel out to 3.34 Å, and opposed in all of the Mn–Mn pairs at 3.77 Å and in all at 3.82 Å. The real crystal's pattern can be another.", "The easiest direction comes out as c. Spins along b cost 0.0398 meV per magnetic atom more, and along a, the hardest, 0.0841. The barrier between the first two is K = 0.165 MJ/m³. K is less than semilocal functionals usually miss by in an insulator, so which direction is easier isn't settled.", "In meV per magnetic atom, the energy along b less that along c is made of +0.0013 from spin–orbit coupling in second variation and +0.0385 from the dipolar fields between the atoms (without a sample's shape). Half the change in each element's spin–orbit energy is Mn +0.0031, F −0.0017. That splits what two elements cause together equally between them, and would add up to the first part if second order were exact.", "Orbital moments are means over a site's atoms, projected on orthogonalised (Löwdin) atomic orbitals, in second variation, and positive where parallel to the atom's spin.", "The dipolar part is summed over the spin density of the run without spin–orbit coupling. It leaves out each atom's field on itself, taking an atom to be all the points that lie nearest to it. With touching spheres as the atoms, it would be +0.0355 meV per magnetic atom, in place of +0.0385.", "In its projected form, r²SCAN sees the spin density only along the direction that is being tested, so a tilt of the spins away from that direction has no exchange field. Symmetry lets the spins cant when they lie along some of these directions. The projected form leaves out the energy of that canting, which can exceed the whole anisotropy, and reverse its sign. Second variation in the multicollinear form, which includes canting but can also give an ion a false anisotropy, above all one of spin ½, would make the whole energy along b less that along c +0.044 meV per magnetic atom, in place of +0.040.", "The finest k-mesh has 512 points, with a smearing of 0.05 eV. The directions are compared by their free energies at that smearing. The PAW data and the cutoff, of 627 eV, are the defaults of the DFT code."]}, "run_times": {"this_property": ["r²SCAN single point (12 atoms, 64 k-points, spin-polarised): 27 s on 4 vCPUs (Intel Xeon).", "NumPy and SciPy, dipolar sum over the spin density: 14 s on 4 vCPUs (Intel Xeon).", "r²SCAN single point with force-theorem magnetic anisotropy, continued from the converged state, 3 runs (12 atoms, 64 k-points, spin-polarised): from 87 s to 5.2 min (512-point k-mesh for the non-self-consistent bands) on 4 vCPUs (Intel Xeon), summing to 11 min.", "Together these used 46 vCPU-minutes."]}}